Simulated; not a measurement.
{"formula": "Li3BaMnN3", "space_group": "R-3", "property": "orbital make-up of the electronic states", "method": {"name": "r²SCAN, with Löwdin's projections of the states", "program": "our DFT code", "known_error": "In our tests on 61 crystals, our DFT code and VASP agreed within 0.05 eV on a centre and 1 point on a share nine times in ten, but another choice of orbitals often changes a share by 10 to 60% of itself, and typically moves a centre by 0.1 eV, or by 0.3 for an early metal's d and 0.7 for a metal's p."}, "notes": ["Our DFT code projects the states on free atoms' orbitals, made orthogonal by Löwdin's method, and our own script averages over energy, so counts and shares are approximate.", "A shell's centre is the mean energy of the middle 80% of its filled states, over all its element's atoms, and its marks are the means around their 10% and 90% points. Its count includes its share of the bonds, so a formally empty shell has one too.", "What a shell has below the lowest energy that is counted, as in the 2s bands of N, O and F, is left out, so its count can be short.", "Energies are from the valence-band top, and states are counted down to −12 eV, or −17 for Ba 5p. A shell may have gaps between its marks, so its centre is a mean and needn't be a level. Weight in a distant band can pull a mark far out, and the centre too.", "The shares of the highest filled and the lowest empty state are means over any states that are degenerate with them. Those within 0.3 eV can differ, since a flatter band nearby can outweigh that state.", "The rest of the states lies in shells that aren't named, such as most elements' outer s, or in no orbital, as between the atoms. Most metals' empty p shells aren't projected on, so their neighbours' counts and shares take in part of that weight.", "The empty d shell of Ba is projected on for the shares, and not for the counts.", "The d shell of Ba is wide enough to take in part of the neighbours' states, so its weight in the filled states can be too high.", "These states are calculated without spin–orbit coupling, which would split Ba 5p.", "The remaining notes are on the crystal's structure and ground state.", "r²SCAN can choose the wrong magnetic order, or give one to a crystal that really has none."], "caution": "The crystal's structure or ground state is in some doubt; see the notes after the results.", "values": {"filled_shells": {"Ba 5p": {"electrons_per_atom": 5.9, "centre_eV": -12.96, "lower_mark_eV": -14.8, "upper_mark_eV": -11.9}, "Mn 3d": {"electrons_per_atom": 5.2, "centre_eV": -3.32, "lower_mark_eV": -4.7, "upper_mark_eV": -0.6}, "N 2p": {"electrons_per_atom": 4.5, "centre_eV": -2.92, "lower_mark_eV": -4.3, "upper_mark_eV": -1.0}}, "shares_within_0.3_eV_of_the_valence_band_top_percent": {"N 2p": 53, "Mn 3d": 37, "Ba 5d": 5, "the rest": 6}, "shares_within_0.3_eV_of_the_conduction_band_bottom_percent": {"Mn 3d": 47, "N 2p": 26, "Ba 5d": 16, "the rest": 11}, "shares_of_the_highest_filled_state_percent": {"N 2p": 55, "Mn 3d": 36, "Ba 5d": 4, "the rest": 5}, "shares_of_the_lowest_empty_state_percent": {"Mn 3d": 43, "N 2p": 24, "Ba 5d": 21, "the rest": 12}}, "structure": {"cell": {"a": 5.95, "c": 19.782}, "sites": [["Li", "18f", 0.0288, 0.3948, 0.3675], ["Ba", "6c", 0, 0, 0.1607], ["Mn", "6c", 0, 0, 0.4288], ["N", "18f", 0.0063, 0.2882, 0.5946]], "relaxed_in": "r²SCAN", "starting_structure": "a calculated one, made by putting other elements into a structure from the Materials Project or the Crystallography Open Database and relaxing it with the learned potential PET-OMat"}, "ground_state": {"method": "r²SCAN", "program": "our DFT code", "energy_above_hull_meV_per_atom": 25, "magnetic_order": "antiferromagnetic"}, "notes_on_the_results": {"notes": ["The highest energy at which Ba 5p holds most of the states is −12.09 eV, and the next band begins 7.20 eV above that.", "The remaining notes are on the crystal's structure and ground state.", "Without a U, the gap in r²SCAN of a compound with moments on an open d shell can be several times too narrow."]}, "run_times": {"this_property": ["Our DFT code, r²SCAN single point with density of states, 2 runs (32 atoms, 5×5×5 k-mesh, 11×11×11 k-mesh for the density of states, spin-polarised): 2.0 to 5.2 min each on 16 vCPUs.", "Of these, the runs added for the analysis of the shells (methods run: r²SCAN) used 32 vCPU-minutes.", "Of these, the runs added for the analysis of the band edges (methods run: r²SCAN) used 84 vCPU-minutes.", "A calculation may also rest on runs that weren't added for it."]}}